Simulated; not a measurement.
{"formula": "V3Ni5Sb5", "space_group": "C2", "property": "band gap", "method": {"name": "HSE06, without phonons or spin–orbit coupling, but for the values that name the coupling", "program": "dft", "known_error": "In our tests on eight compounds of Cr, Fe, Co or Ni without moments, HSE06's gap was always wider than the measured one, by 0.5 to 2.3 eV, about as much as it lay above plain r²SCAN's."}, "notes": ["HSE06's band edges were sought on its k-mesh, at points where the ground state's bands lie at or near their edges, and where its own levels pointed to a narrower gap. So a place that symmetry doesn't fix is usually taken from those bands, and is only rough.", "The change that spin–orbit coupling makes to the gap is from HSE06 made self-consistent with it.", "Coordinates of k are in the reciprocal axes of the conventional cell."], "structure": {"cell": {"a": 12.741, "b": 5.799, "c": 9.057, "beta": 134.96}, "sites": [["V", "2a", 0, 0, 0], ["V", "4c", 0.1971, 0.9885, 0.7966], ["Ni", "2b", 0, 0.1976, 0.5], ["Ni", "4c", 0.1099, 0.7602, 0.9169], ["Ni", "4c", 0.196, 0.238, 0.2751], ["Sb", "2a", 0, 0.5033, 0], ["Sb", "4c", 0.1146, 0.9821, 0.405], ["Sb", "4c", 0.1763, 0.4878, 0.7775]], "relaxed_in": "r²SCAN", "starting_structure": "a calculated one from the Open Quantum Materials Database"}, "values": {"band_gap_eV": 0.61, "gap_type": "indirect", "valence_top_at": "zone-boundary point k = (0.5, 0.5, 0)", "conduction_bottom_at": "zone-boundary point k = (0, 0, 0.5)", "least_direct_gap_eV": 0.96, "least_direct_gap_at": "near k = (0.4, 0, −0.6)", "band_gap_with_spin_orbit_eV": 0.6, "least_direct_gap_with_spin_orbit_eV": 0.94}, "ground_state": {"method": "r²SCAN", "program": "dft", "energy_above_hull_meV_per_atom": 0, "band_gap_eV": 0.47, "band_gap_with_spin_orbit_eV": 0.47, "magnetic_order": "none"}, "run_times": {"this_property": ["HSE06 single point with band energies, 2 runs (13 atoms): 22 s (18 k-points, bands at 3 k-points) and 82 s (75 k-points, bands at 11 k-points) on 16 vCPUs (Intel Xeon).", "HSE06+SOC single point with band energies (13 atoms, 18 k-points, bands at 3 k-points): 2.3 min on 32 vCPUs (Intel Xeon).", "Together these used 1.7 vCPU-hours."]}}